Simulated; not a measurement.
{"formula": "Pd2Sn", "space_group": "Pnma", "property": "electric field gradients and quadrupole couplings", "method": {"name": "r²SCAN", "program": "dft", "known_error": "In our tests on 74 crystals, 83 quadrupole couplings of various elements lay typically 10% from the measured ones, and within 25% four times in five, though small ones can be far off."}, "notes": ["The gradients are for atoms at rest. Vzz is the tensor's principal value of largest size. A site's number counts its element's sites in the structure's order.", "Spin–orbit coupling is left out, which can move the gradients at and beside Sn. In our tests it moved some heavy elements' by next to nothing, and Bi's in Bi₂Se₃ by over half."], "caution": "Some of these results are doubtful; see the notes after them.", "values": {"sites": {"Pd1": {"Vzz_1e21_V_per_m2": null}, "Pd2": {"Vzz_1e21_V_per_m2": null}, "Sn": {"Vzz_1e21_V_per_m2": 10.0, "asymmetry": 0.24, "Vzz_axis": "at 87° to its shortest bond (to Pd)"}}}, "structure": {"cell": {"a": 5.715, "b": 4.329, "c": 8.156}, "sites": [["Pd", "4c", 0.0467, 0.25, 0.2082], ["Pd", "4c", 0.1717, 0.25, 0.5609], ["Sn", "4c", 0.2053, 0.25, 0.8887]], "relaxed_in": "r²SCAN", "starting_structure": "a calculated one from the Materials Project"}, "ground_state": {"method": "r²SCAN", "program": "dft", "energy_above_hull_meV_per_atom": 0, "magnetic_order": "none"}, "notes_on_the_results": {"notes": ["In 10²¹ V/m², Vzz comes out as −4.14 (asymmetry 0.69) at Pd1 and +2.25 (asymmetry 0.31) at Pd2. That isn't given as a value, since it's what is left of large parts that cancel, on which our codes have disagreed.", "By Löwdin's projections, Sn's p orbital along the axis of Vzz holds 0.84 electrons, and the two across it 0.93 each on average. These counts move charge from anions to cations, so they compare only between sites with like neighbours, and to about 0.03 electron. So small an imbalance says little about the gradient."]}, "run_times": {"this_property": ["r²SCAN single point with electric field gradients, 2 runs (12 atoms): 15 s (450 k-points) and 27 s (924 k-points) on 16 vCPUs (AMD EPYC).", "r²SCAN single point (12 atoms, 450 k-points): 17 s on 16 vCPUs (Intel Xeon).", "Together these used 16 vCPU-minutes."]}}